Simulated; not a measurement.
{"material": "Al0.75Sc0.25N with Hf on 8.33% of the cation sites and C on 8.33% of the anion sites, stress-free", "series": ["Wurtzites with 4 Hf on cation sites and 4 C on anion sites, in a cell of 48 formula units, stress-free: the host changes", "Al0.75Sc0.25N with 4 X on cation sites and 4 C on anion sites, in a cell of 48 formula units, stress-free: the element X changes", "Al0.75Sc0.25N with n Hf on cation sites and n C on anion sites, in a cell of 48 formula units, stress-free: the number n changes"], "method": "Plane-wave PAW DFT in our DFT code, with static nuclei, in a neutral periodic cell of 48 formula units, Al32Sc12Hf4C4N44. Structures were searched with the learned potential PET-MAD, which also proposed the steps, and relaxed on r²SCAN+rVV10's forces at the k-point (¼, ¼, ¼). Values in r²SCAN, PBEsol and LDA are each relaxed again in that functional, on its own lattice, and HSE06's are single points on the r²SCAN+rVV10 structures. Energies, gaps and charges are taken on four k-points that include Γ, after a search for lower electronic states, which also tries spin in the main method, and in the others if the gap is narrow. A gap is between the last filled and the first empty level there, a defect's included. The smooth cutoff is centred at 570 eV, or 510 eV in HSE06. The cell's size and c/a are free, and it keeps its hexagonal shape. The cations are in one fixed quasi-random arrangement. Coordinations are Hoppe's effective ones, with their weighted bond lengths. The dopants' and vacancies' sites aren't searched again in the reversed state, so it can differ in energy. Uniform reversal is a climbing elastic band on which the columns of atoms along c are held in step. The atoms are otherwise free. A barrier is its top over the starting state. That top wasn't tested for a second unstable direction, so a lower way may lie beside it. The polarisation is half the charge that a reversal moves along c, by Berry phases. Those phases, and the images' and the reversed state's energies, are at (¼, ¼, ¼). The steepest slope is the field along c at which the band's own path would run downhill throughout. Nothing is relaxed in a field, so it only estimates the intrinsic coercive field. Real films switch by nuclei and moving walls, at lower fields. The free path holds no atoms, and its barrier depends on the cell's size. It was searched with PET-MAD, on which its way between the saddles rests. The other methods have only the saddle that is highest in the main one.", "known_errors": ["The checks against measurements give mean differences, for r²SCAN+rVV10 unless another method is named. Our marks were set beforehand. A value's is in brackets, and changes between compositions or stresses have to be within 50% of their size, with 80% going the right way.", "The polarisation, against the remanent one of AlScN, AlBN, AlYN, AlGdN, GaScN and ZnMgO films: 7% off on 15 values (mark 10%); the changes are 37% off; 6 of 6 go the right way. This met our marks.", "The steepest slope of a uniform reversal's energy against its polarisation, in stress-free cells, against alloy films' coercive fields: 4.0 times as large on 9 values (mark 50%). This missed our marks. In clamped AlScN it's 6 times. Films switch by nuclei and moving walls.", "That slope's relative changes, against those of coercive fields: the changes are 39% off; 12 of 14 go the right way. This met our marks.", "Barriers have no measured values. Other dopants weren't checked, nor the effects of vacancies.", "VASP's r²SCAN+rVV10 differs by 1% on 6 barriers (of 228 meV per formula unit on average).", "In undoped crystals, on 24 barriers (of 409 meV per formula unit on average), the differences from the RPA are 3% for r²SCAN+rVV10, 4% for r²SCAN, 8% for PBEsol, 4% for LDA and 2% for HSE06.", "The free path is searched twice, the second time harder, and the lower sound one is kept. ", "Our DFT code warns that the Berry phases' mesh is coarse, but 2×2×4 k-points changed 7 polarisations by 0.2% at most.", "Another quasi-random arrangement of the dopants changed 12 uniform barriers by 4% on average, and 19 meV per formula unit at most."], "starting_state": {"r²SCAN+rVV10": {"a_A": 3.291, "c_A": 4.954, "c_over_a": 1.505, "mean_u": 0.4022, "least_and_most_buckling_of_a_column_A": [0.24, 0.6], "volume_per_cation_site_A3": 23.24, "by_element": {"Al": {"coordination": 4.0, "bond_A": 1.916, "bader_charge_e": 2.48}, "Hf": {"coordination": 4.2, "bond_A": 2.086, "bader_charge_e": 2.28}, "Sc": {"coordination": 4.1, "bond_A": 2.099, "bader_charge_e": 1.88}, "N": {"coordination": 3.8, "bond_A": 1.952, "bader_charge_e": -2.28}, "C": {"coordination": 4.1, "bond_A": 2.034, "bader_charge_e": -2.7}}}, "gap_eV": {"r²SCAN+rVV10": 2.75, "HSE06": 3.46}}, "uniform_reversal": {"by the layered hexagonal structure": {"motion": "Each buckled layer flattens, and buckles the other way.", "barrier_meV_per_formula_unit": {"r²SCAN+rVV10": 97.7, "r²SCAN": 106.8, "PBEsol": 64.4, "LDA": 59.4, "HSE06": 95.9}, "polarisation_uC_per_cm2": {"r²SCAN+rVV10": 102.7, "r²SCAN": 103.7, "PBEsol": 99.6, "LDA": 99.9}, "steepest_slope_as_a_field_there_and_back_MV_per_cm": {"r²SCAN+rVV10": [13.9, 11.3], "r²SCAN": [14.8, 12.4], "PBEsol": [10.1, 7.9], "LDA": [9.8, 7.4]}, "reversed_state's_energy_meV_per_formula_unit": {"r²SCAN+rVV10": 19.8, "r²SCAN": 19.5, "PBEsol": 17.3, "LDA": 17.9}, "r²SCAN+rVV10": {"anions'_mean_travel_against_the_cations_A": 0.967, "effective_charge_of_an_anion_over_that_travel_e": -3.08, "images": {"charge_switched_uC_per_cm2": [0.0, 6.7, 15.6, 28.1, 45.6, 70.5, 104.7, 135.0, 158.1, 175.3, 187.8, 197.7, 205.4], "energy_meV_per_formula_unit": [0.0, 5.8, 21.7, 46.7, 74.3, 93.5, 96.8, 94.6, 81.3, 60.2, 40.1, 25.2, 19.8], "largest_force_left_eV_per_A": 0.03}}, "top": {"r²SCAN+rVV10": {"a_A": 3.437, "c_A": 4.342, "c_over_a": 1.263, "mean_u": 0.5019, "least_and_most_buckling_of_a_column_A": [-0.03, 0.02], "volume_per_cation_site_A3": 22.21, "by_element": {"Al": {"coordination": 4.4, "bond_A": 1.98, "bader_charge_e": 2.5}, "Hf": {"coordination": 4.8, "bond_A": 2.104, "bader_charge_e": 2.28}, "Sc": {"coordination": 4.8, "bond_A": 2.12, "bader_charge_e": 1.87}, "N": {"coordination": 4.4, "bond_A": 2.016, "bader_charge_e": -2.29}, "C": {"coordination": 4.8, "bond_A": 2.053, "bader_charge_e": -2.69}}}, "gap_eV": {"r²SCAN+rVV10": 1.52, "HSE06": 2.27}}}}, "lowest_free_path_found": {"search": "PET-MAD relaxed 10 paths, towards 1 reversed state. The one that was kept, by its r²SCAN+rVV10 top, began as the route by the layered hexagonal structure, taken as a moving front. It has 13 high summits in PET-MAD, of which r²SCAN+rVV10 refined 1.", "barrier_meV_per_formula_unit": {"r²SCAN+rVV10": 62.0, "r²SCAN": 61.9, "PBEsol": 54.0, "LDA": 53.9, "HSE06": 58.9}, "r²SCAN+rVV10": {"barrier_eV_per_cell": 2.98, "barrier_over_the_lowest_uniform_one": 0.63, "columns_at_the_top": {"under a fifth of the way": 11, "on their way": 3, "over four fifths of the way": 10}}, "top": {"r²SCAN+rVV10": {"a_A": 3.332, "c_A": 4.833, "c_over_a": 1.45, "mean_u": 0.5018, "least_and_most_buckling_of_a_column_A": [-0.54, 0.54], "volume_per_cation_site_A3": 23.23, "by_element": {"Al": {"coordination": 3.9, "bond_A": 1.914, "bader_charge_e": 2.49}, "Hf": {"coordination": 4.3, "bond_A": 2.098, "bader_charge_e": 2.29}, "Sc": {"coordination": 4.2, "bond_A": 2.106, "bader_charge_e": 1.89}, "N": {"coordination": 3.7, "bond_A": 1.949, "bader_charge_e": -2.28}, "C": {"coordination": 4.4, "bond_A": 2.052, "bader_charge_e": -2.75}}}, "gap_eV": {"r²SCAN+rVV10": 2.36, "HSE06": 3.09}}}, "changes": {"from": "AlN with Sc on 25% of the cation sites, stress-free", "the barrier to uniform reversal by the layered hexagonal structure, in meV per formula unit": {"r²SCAN+rVV10": -19.7, "r²SCAN": -20.0, "PBEsol": -21.0, "LDA": -20.4, "HSE06": -19.4, "methods_agree_on_the_sign": "yes"}, "the barrier on the lowest free path found, in meV per formula unit": {"r²SCAN+rVV10": -13.2, "r²SCAN": -11.3, "PBEsol": -17.4, "LDA": -19.5, "HSE06": -13.4, "methods_agree_on_the_sign": "yes"}, "the polarisation that reverses by the layered hexagonal structure, in μC/cm²": {"r²SCAN+rVV10": -14.2, "r²SCAN": -13.6, "PBEsol": -16.0, "LDA": -16.7, "methods_agree_on_the_sign": "yes"}}, "r²SCAN+rVV10_structure_at_the_top_by_the_layered_hexagonal_structure": {"cell_A": [[10.311, 0.0, 0.0], [0.0, 11.906, 0.0], [0.0, 0.0, 8.684]], "fractional_positions": {"Al": "0.9977 0.0016 0.9750; 0.1570 0.2449 0.9866; 0.9984 0.1583 0.2278; 0.1657 0.4092 0.2226; 0.9966 0.9981 0.4749; 0.1567 0.2459 0.4641; 0.9950 0.1569 0.7223; 0.9980 0.4974 0.9855; 0.1606 0.9236 0.2282; 0.9978 0.4957 0.4649; 0.1639 0.7558 0.4812; 0.9933 0.6700 0.7199; 0.1594 0.9196 0.7211; 0.3306 0.1712 0.2281; 0.4993 0.4129 0.2326; 0.5070 0.2462 0.4705; 0.3332 0.5003 0.9864; 0.5046 0.7565 0.9708; 0.5039 0.9236 0.2279; 0.5051 0.7591 0.4796; 0.5058 0.9198 0.7222; 0.8386 0.2390 0.9806; 0.6695 0.1597 0.2312; 0.6720 0.9980 0.4751; 0.8351 0.2382 0.4697; 0.6716 0.1587 0.7192; 0.8351 0.7561 0.9658; 0.8370 0.9220 0.2305; 0.6705 0.5014 0.4735; 0.8342 0.7556 0.4857; 0.6712 0.6787 0.7200; 0.8367 0.9190 0.7200", "Hf": "0.1592 0.4127 0.7301; 0.9993 0.6700 0.2372; 0.8357 0.4085 0.7170; 0.6678 0.5081 0.9738", "Sc": "0.1594 0.7543 0.9665; 0.3292 0.9996 0.9777; 0.5044 0.2488 0.9810; 0.3330 0.9978 0.4722; 0.3293 0.1670 0.7210; 0.5026 0.4134 0.7141; 0.3370 0.6753 0.2231; 0.3297 0.4987 0.4628; 0.3392 0.6742 0.7230; 0.6744 0.9962 0.9751; 0.8329 0.4030 0.2294; 0.6664 0.6777 0.2349", "N": "0.9990 0.0000 0.2295; 0.1587 0.2448 0.2270; 0.9989 0.1594 0.4737; 0.1515 0.4064 0.4740; 0.9981 0.9987 0.7226; 0.1477 0.2410 0.7259; 0.9994 0.1616 0.9786; 0.1604 0.4099 0.9788; 0.0085 0.4936 0.2147; 0.1630 0.7657 0.2270; 0.1541 0.9159 0.4752; 0.9981 0.5091 0.7379; 0.1551 0.7591 0.7236; 0.9846 0.6599 0.9703; 0.1530 0.9252 0.9759; 0.3323 0.0036 0.2273; 0.5049 0.2444 0.2340; 0.3297 0.1788 0.4679; 0.5106 0.4095 0.4694; 0.3320 0.9901 0.7236; 0.5133 0.2382 0.7186; 0.3209 0.1752 0.9835; 0.4958 0.4219 0.9791; 0.5026 0.7688 0.2288; 0.3361 0.6844 0.4775; 0.5128 0.9182 0.4767; 0.3278 0.4990 0.7292; 0.5150 0.7622 0.7240; 0.3449 0.6688 0.9724; 0.5008 0.9124 0.9756; 0.6700 0.9987 0.2332; 0.8348 0.2284 0.2247; 0.6699 0.1605 0.4734; 0.6713 0.9979 0.7191; 0.8341 0.2306 0.7280; 0.6788 0.1673 0.9789; 0.8397 0.4050 0.9772; 0.6590 0.4996 0.2298; 0.8365 0.7661 0.2261; 0.6683 0.6741 0.4815; 0.8348 0.9185 0.4776; 0.8335 0.7585 0.7267; 0.6693 0.6839 0.9739; 0.8482 0.9134 0.9752", "C": "0.9991 0.6635 0.4825; 0.3300 0.4924 0.2198; 0.8364 0.4071 0.4738; 0.6714 0.5127 0.7255"}}, "run_times": ["one route's r²SCAN+rVV10 relaxations and elastic bands in our DFT code, with starts and steps from PET-MAD (96 atoms): 1,130 s on 8 vCPUs (Intel Xeon).", "a search for paths with PET-MAD, and its r²SCAN+rVV10 saddles in our DFT code, 2 runs (96 atoms): 2,748 to 4,616 s each on 16 vCPUs (AMD EPYC).", "r²SCAN+rVV10 single points in our DFT code, with a search for lower electronic states and Bader charges (96 atoms): 896 s on 8 vCPUs (Intel Xeon).", "the phases, bands and saddle relaxed again in r²SCAN, in our DFT code, with steps from PET-MAD (96 atoms): 1,308 s on 8 vCPUs (Intel Xeon).", "r²SCAN single points in our DFT code, with a search for lower electronic states (96 atoms): 431 s on 8 vCPUs (Intel Xeon).", "the phases, bands and saddle relaxed again in PBEsol, in our DFT code, with steps from PET-MAD (96 atoms): 1,339 s on 8 vCPUs (Intel Xeon).", "PBEsol single points in our DFT code, with a search for lower electronic states (96 atoms): 117 s on 8 vCPUs (AMD EPYC).", "the phases, bands and saddle relaxed again in LDA, in our DFT code, with steps from PET-MAD (96 atoms): 583 s on 8 vCPUs (AMD EPYC).", "LDA single points in our DFT code, with a search for lower electronic states (96 atoms): 76 s on 8 vCPUs (Intel Xeon).", "HSE06 single points in our DFT code, with a search for lower electronic states (96 atoms): 57 s on one H100.", "r²SCAN+rVV10 single points in our DFT code, with a search for lower electronic states and Berry phases (96 atoms): 1,321 s on 8 vCPUs (Intel Xeon).", "r²SCAN single points in our DFT code, with a search for lower electronic states and Berry phases (96 atoms): 403 s on 8 vCPUs (AMD EPYC).", "PBEsol single points in our DFT code, with a search for lower electronic states and Berry phases (96 atoms): 122 s on 8 vCPUs (AMD EPYC).", "LDA single points in our DFT code, with a search for lower electronic states and Berry phases (96 atoms): 206 s on 8 vCPUs (Intel Xeon)."]}